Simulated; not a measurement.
{"formula": "Bi3InSe6", "space_group": "R3m", "property": "infrared spectrum", "method": {"name": "r²SCAN+rVV10, from the harmonic vibrations at Γ and the Born charges, with the response to a field in r²SCAN", "program": "dft", "known_error": "In our tests of r²SCAN on 200 measured infrared and Raman lines of 41 crystals, half of the frequencies were within 1.6% and nine in ten within 7%, soft ones worst, but no intensity was compared with a measurement."}, "notes": ["By symmetry, the optical modes are 9A1 + 9E, seen in both Raman and infrared spectra.", "Only a few kinds of bond are examined in naming a mode's motion, so it may also stretch others.", "The lines are at their harmonic, transverse frequencies. Stability away from Γ wasn't calculated. Intensities are areas, averaged over directions and for a mole of the formula as it's written. A relative one has the largest as 100. Brackets give the direction of the field that is absorbed. Only the main shares of the kinetic energy are given.", "r²SCAN can greatly overstate the polar distortion of a salt of Pb or Bi, and the frequencies and the static permittivity may then be well off.", "The remaining notes are on the crystal's structure and ground state.", "The ground state's two gaps alone don't show whether spin–orbit coupling has inverted the bands.", "Without spin–orbit coupling, the gap in r²SCAN+rVV10 of a compound of Pb, Bi or Po can be far wider than the real one, as it is in PbTe and Bi₂Te₃.", "With spin–orbit coupling a gap in r²SCAN+rVV10 is usually too narrow, unless the bands are inverted, so it needn't be nearer the real one than the gap without."], "caution": "Some of these results are doubtful; see the notes after them.", "structure": {"cell": {"a": 4.096, "c": 58.049}, "sites": [["Bi", "3a", 0, 0, 0], ["Bi", "3a", 0, 0, 0.1028], ["Bi", "3a", 0, 0, 0.5035], ["In", "3a", 0, 0, 0.6023], ["Se", "3a", 0, 0, 0.1972], ["Se", "3a", 0, 0, 0.2994], ["Se", "3a", 0, 0, 0.4089], ["Se", "3a", 0, 0, 0.6936], ["Se", "3a", 0, 0, 0.803], ["Se", "3a", 0, 0, 0.9136]], "relaxed_in": "r²SCAN+rVV10", "starting_structure": "a calculated one from the Materials Project"}, "values": {"infrared_active_lines": 18, "strongest_line_cm-1": 87, "its_intensity_km_per_mol": 1588, "total_intensity_km_per_mol": 4163, "highest_polar_longitudinal_frequency_cm-1": 193, "lines": [{"frequency_cm-1": 16, "symmetry": "E (⊥ c)", "relative_intensity": 0, "raman_active": true, "kinetic_energy": "Bi 57%, Se 33%"}, {"frequency_cm-1": 27, "symmetry": "A1 (∥ c)", "relative_intensity": 0, "raman_active": true, "kinetic_energy": "Bi 51%, Se 38%"}, {"frequency_cm-1": 35, "symmetry": "E (⊥ c)", "relative_intensity": 3, "raman_active": true, "kinetic_energy": "In 38%, Se 37%, Bi 25%"}, {"frequency_cm-1": 40, "symmetry": "E (⊥ c)", "relative_intensity": 0, "raman_active": true, "kinetic_energy": "Bi 78%, Se 18%"}, {"frequency_cm-1": 69, "symmetry": "E (⊥ c)", "relative_intensity": 94, "raman_active": true, "kinetic_energy": "Se 70%, Bi 29%", "motion": "stretches Bi–Se"}, {"frequency_cm-1": 70, "symmetry": "A1 (∥ c)", "relative_intensity": 0, "raman_active": true, "kinetic_energy": "Bi 60%, Se 35%"}, {"frequency_cm-1": 78, "symmetry": "A1 (∥ c)", "relative_intensity": 0, "raman_active": true, "kinetic_energy": "Se 41%, Bi 35%, In 23%"}, {"frequency_cm-1": 87, "symmetry": "E (⊥ c)", "relative_intensity": 100, "raman_active": true, "kinetic_energy": "Se 72%, Bi 28%", "motion": "stretches Bi–Se"}, {"frequency_cm-1": 135, "symmetry": "E (⊥ c)", "relative_intensity": 0, "raman_active": true, "kinetic_energy": "Se 84%, Bi 16%", "motion": "stretches Bi–Se"}, {"frequency_cm-1": 137, "symmetry": "E (⊥ c)", "relative_intensity": 15, "raman_active": true, "kinetic_energy": "Se 95%", "motion": "stretches Bi–Se"}, {"frequency_cm-1": 140, "symmetry": "E (⊥ c)", "relative_intensity": 1, "raman_active": true, "kinetic_energy": "Se 91%", "motion": "stretches Bi–Se"}, {"frequency_cm-1": 151, "symmetry": "A1 (∥ c)", "relative_intensity": 17, "raman_active": true, "kinetic_energy": "Se 89%", "motion": "stretches Bi–Se"}, {"frequency_cm-1": 161, "symmetry": "E (⊥ c)", "relative_intensity": 21, "raman_active": true, "kinetic_energy": "Se 61%, In 38%", "motion": "stretches In–Se"}, {"frequency_cm-1": 162, "symmetry": "A1 (∥ c)", "relative_intensity": 0, "raman_active": true, "kinetic_energy": "Se 99%", "motion": "stretches Bi–Se"}, {"frequency_cm-1": 176, "symmetry": "A1 (∥ c)", "relative_intensity": 9, "raman_active": true, "kinetic_energy": "Se 71%, Bi 21%", "motion": "stretches Bi–Se"}, {"frequency_cm-1": 186, "symmetry": "A1 (∥ c)", "relative_intensity": 0, "raman_active": true, "kinetic_energy": "Se 67%, Bi 33%", "motion": "stretches Bi–Se"}, {"frequency_cm-1": 188, "symmetry": "A1 (∥ c)", "relative_intensity": 0, "raman_active": true, "kinetic_energy": "Se 67%, Bi 32%", "motion": "stretches Bi–Se"}, {"frequency_cm-1": 191, "symmetry": "A1 (∥ c)", "relative_intensity": 0, "raman_active": true, "kinetic_energy": "Se 55%, In 36%", "motion": "stretches In–Se"}]}, "ground_state": {"method": "r²SCAN+rVV10", "program": "dft", "energy_above_hull_meV_per_atom": 4, "magnetic_order": "none"}, "notes_on_the_results": {"notes": ["The second strongest line, at 69 cm⁻¹, is 94% as strong as the strongest, so a small error could make them change places.", "The Born charges, as means over directions and each element's atoms, are 4.88 for Bi, 4.19 for In and −3.14 for Se. A line's dipole needn't follow from the mean Born charges, since their principal values run from 2.03 to 6.37 for Bi, from 3.07 to 4.75 for In and from −4.61 to −0.70 for Se.", "The lowest vibration at Γ, at 16 cm⁻¹, is too near zero to tell whether the crystal would distort.", "Spin–orbit coupling more than halves the gap in r²SCAN+rVV10, so these values, which leave it out, may be far off."]}, "run_times": {"this_property": ["r²SCAN+rVV10 finite-difference Γ-point phonons with their ground state (10 atoms, 169 k-points): 2.1 min on 16 vCPUs (AMD EPYC).", "r²SCAN DFPT permittivity and Born charges with their ground state (10 atoms, 169 k-points, further k-points of its own for the field's response): 1.9 min on 16 vCPUs (AMD EPYC).", "Together these used 63 vCPU-minutes."]}}